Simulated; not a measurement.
{"formula": "AgMnS2", "space_group": "P6_3/mmc", "property": "electric field gradients and quadrupole couplings", "method": {"name": "r²SCAN", "program": "dft", "known_error": "In our tests on 74 crystals, none a known magnet or with a U, 83 quadrupole couplings lay typically 10% from the measured ones, but small ones can be far off, and in four salts with nearly degenerate d orbitals Fe's Mössbauer splittings were mostly 1.6 to 3 times too large."}, "notes": ["The gradients are for atoms at rest. Vzz is the tensor's principal value of largest size. A coupling is the size of eQVzz/h, for the isotope's tabulated quadrupole moment Q (Stone, IAEA, INDC(NDS)-0833, 2021).", "The gradients are those of the magnetic state, whose order, uneven filling of the orbitals or slight distortion can give a site a gradient or an asymmetry that the structure's symmetry forbids. Where it makes a site's atoms differ, the largest is given. An NQR line leaves out the hyperfine field of that order, which would split it.", "The remaining notes are on the crystal's structure and ground state.", "Without a U, r²SCAN can turn an insulating sulfide or selenide with moments into a metal, as r²SCAN did GaV₄S₈ in our tests, though most such metals had no gap in HSE06 either.", "r²SCAN can give a metal moments that are too large, or that the real one lacks, and can choose the wrong order."], "caution": "Some of these results are doubtful; see the notes after them.", "values": {"sites": {"Ag": {"Vzz_1e21_V_per_m2": -19.8, "asymmetry": 0.0}, "Mn": {"Vzz_1e21_V_per_m2": 0.42, "asymmetry": 0.0, "Vzz_axis": "along c", "isotope": "55Mn", "quadrupole_coupling_size_MHz": 3.34, "highest_NQR_line_MHz": 1.0}, "S": {"Vzz_1e21_V_per_m2": 1.62, "asymmetry": 0.0, "isotope": "33S", "quadrupole_coupling_size_MHz": 2.72, "highest_NQR_line_MHz": 1.36}}}, "structure": {"cell": {"a": 3.55, "c": 14.707}, "sites": [["Ag", "2c", "1/3", "2/3", 0.25], ["Mn", "2a", 0, 0, 0], ["S", "4f", "1/3", "2/3", 0.0895]], "relaxed_in": "r²SCAN", "starting_structure": "a calculated one from the Alexandria database"}, "ground_state": {"method": "r²SCAN", "program": "dft", "energy_above_hull_meV_per_atom": 32, "magnetic_order": "antiferromagnetic", "kind_of_order_is_decided_in_this_method": false}, "notes_on_the_results": {"notes": ["At Mn, a coarser mesh of k-points changes the gradient by 9%.", "By Löwdin's projections, Mn's d orbitals hold 5.33 electrons, and dxy + dx²−y² − (dxz + dyz)/2 − dz² is +0.02, with z along the axis of Vzz. These counts move charge from anions to cations, so they compare only between sites with like neighbours, and to about 0.03 electron. A positive imbalance makes Vzz more positive, but uneven p orbitals, which aren't counted, often outweigh it.", "At Ag and S, a coarser mesh of k-points may change the gradient by up to a quarter, or by 0.04 × 10²¹ V/m² where it is small.", "The remaining notes are on the crystal's structure and ground state.", "The magnetic order is undecided, since the lowest states are too close to rank with confidence.", "The Mn ions lie on a symmetry axis and, by a rough count from the net moment, may have their d level partly filled, and no run started from a Jahn–Teller distortion that alternates from ion to ion. So r²SCAN could have missed a gap that needs such a distortion, or an order of the orbitals or charges."]}, "run_times": {"this_property": ["r²SCAN single point with electric field gradients, 2 runs (8 atoms, spin-polarised): 32 s (1,620 k-points) and 54 s (3,174 k-points) on 16 vCPUs (AMD EPYC).", "r²SCAN single point (8 atoms, 784 k-points, spin-polarised): 22 s on 16 vCPUs (AMD EPYC).", "Together these used 29 vCPU-minutes."]}}